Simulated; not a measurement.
{"formula": "Na2PaPuSe4", "space_group": "P2/m", "property": "magnetic ground state among collinear orders", "method": {"name": "r²SCAN+rVV10", "program": "dft", "known_error": "On compounds of Ce, Yb and the actinides in our tests, it told rightly whether a magnet has a net moment or is an antiferromagnet in 29 of 41, and gave moments to 30 of 43 that have no magnetic order."}, "notes": ["The moments are spins alone, and a site's is that within a sphere whose radius is about 0.4 of its atom's shortest bond.", "A label such as Se1 counts that element's sites, in the structure's order.", "The values with spin–orbit coupling rest on a further run, with no atom moved and the spins started along c. All the others leave it out. A small change in an actinide's spin doesn't show that the coupling matters little.", "The polarisation is averaged over about 0.1 eV.", "Few compounds of Pa have been made, so a missing competing phase is likelier than usual.", "A partly filled 5f shell has several states in r²SCAN, and a calculation can end in one that is up to 0.1 eV per atom above the lowest, with another gap and another ranking of the magnetic orders.", "The moments on protactinium and plutonium are the spins alone, without the orbital moment, which opposes the spin and is usually as large or larger. The real moments on protactinium and plutonium, and their order, may be quite different, or they may vanish. With five 5f electrons plutonium's real moment is about 1 μB at most, and with six it is zero, so a larger spin here doesn't mean a larger real moment.", "r²SCAN+rVV10 can give a metal moments that are too large, or that the real one lacks, and can choose the wrong order."], "caution": "Some of these results are doubtful; see the notes after them.", "values": {"magnetic_order": "ferromagnetic", "kind_of_order_is_decided_in_this_method": false, "net_moment_μB_per_formula_unit": 7.0, "magnetisation_T": 0.39, "site_moments_μB": {"Pa": 1.21, "Pu": 5.05, "Se1": -0.04, "Se2": -0.05}, "spin_polarisation_at_fermi_level_percent": 100, "whole_band_gap_of_the_insulating_spin_eV": 2.8, "with_spin_orbit": {"sizes_of_spin_moments_μB": {"Pa": 1.12, "Pu": 4.84}, "net_spin_moment_μB_per_formula_unit": 6.77}, "without_it_on_the_same_k_points": {"sizes_of_spin_moments_μB": {"Pa": 1.21, "Pu": 5.05}, "net_spin_moment_μB_per_formula_unit": 7.0}, "list_of_orders": [{"order": "parallel spins", "energy_meV_per_magnetic_atom": 0}, {"order": "spins opposed in none of the Pa–Pa pairs at 4.16 Å, none of the Pa–Pu pairs at 4.17 Å and half of the Pa–Pa pairs at 7.34 Å", "energy_meV_per_magnetic_atom": 1.1}, {"order": "spins opposed in none of the Pa–Pa pairs at 4.16 Å, none of the Pa–Pu pairs at 4.17 Å and all of the Pa–Pa pairs at 7.34 Å", "energy_meV_per_magnetic_atom": 3.0}, {"order": "Pa opposed to Pu (spins opposed in none of the Pa–Pa pairs at 4.16 Å, all of the Pa–Pu pairs at 4.17 Å and none of the Pa–Pa pairs at 7.34 Å)", "energy_meV_per_magnetic_atom": 59}, {"order": "spins opposed in all of the Pa–Pa pairs at 4.16 Å, half of the Pa–Pu pairs at 4.17 Å and all of the Pa–Pa pairs at 7.34 Å", "energy_meV_per_magnetic_atom": 59}]}, "structure": {"cell": {"a": 7.23, "b": 4.156, "c": 7.342, "beta": 108.96}, "sites": [["Na", "1a", 0, 0, 0], ["Na", "1e", 0.5, 0.5, 0], ["Pa", "1f", 0, 0.5, 0.5], ["Pu", "1g", 0.5, 0, 0.5], ["Se", "2m", 0.2414, 0, 0.7396], ["Se", "2n", 0.2467, 0.5, 0.2593]], "relaxed_in": "r²SCAN+rVV10", "starting_structure": "a calculated one from the Alexandria database"}, "ground_state": {"method": "r²SCAN+rVV10", "program": "dft", "energy_above_hull_meV_per_atom": 24}, "notes_on_the_results": {"notes": ["By their coarse meshes of k-points, the list's energies can be several meV off.", "The magnetic order is undecided, since the lowest states are too close to rank with confidence. One of them has opposed spins and no net moment, and the values are for another.", "This is the lowest state found from 12 collinear starts. The list's distances and energies, per Pa or Pu atom, are from rougher runs with fewer k-points, on the structure relaxed from parallel spins. With the full k-points, and relaxed only where that promised a gain, the best other state of short period (spins opposed in none of the Pa–Pa pairs at 4.16 Å, none of Pa–Pu at 4.17 Å and all of Pa–Pa at 7.34 Å) lies 3.1 meV per Pa or Pu atom higher. An order that turns over less often, as with two layers up and two down, or unevenly, as with one spin in four, lies closer to parallel spins, at +1.3 meV per Pa or Pu atom with the full k-points, but isn't counted as the best other state. The list leaves out further states, from +34 up.", "It is a half-metal, with its gap in the minority spin. r²SCAN puts the filled 5f levels of protactinium and plutonium too high and the empty ones too low, which can close a gap, and then makes its magnetic order and spin polarisation unreliable."]}}